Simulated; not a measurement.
{"film": "amorphous SiO₂", "guest": "Ge", "charge": "0", "method": "Plane-wave PAW DFT in our DFT code, at Γ, in fixed periodic cells with one added atom of the guest. Many starts were proposed by a learned potential, and r²SCAN found every structure here, with a cutoff of 330 eV, coarse grids and a held total spin. Energies are single points at those structures, with a free spin and the program's search for lower electronic states, in r²SCAN, r²SCAN+rVV10 and PBEsol at 570 eV, and in HSE06 and DD-PBE0 at 510 eV. (The cutoffs are smooth, and the program's warnings quote their upper ends, 10% higher.) Another method may prefer another site, spin or path than r²SCAN's. DD-PBE0 is PBE0 with 1/ε∞ of exact exchange, here 0.47. A full shell with a wide gap was tested for a magnetic state only in r²SCAN. There is no spin–orbit coupling, and no thermal or zero-point term. A cell's highest filled and lowest empty Kohn–Sham levels are given where they lie at the guest, shifted for its images, which can put them outside the gap.", "cells": "The film is modelled by 6 periodic cells, with no surface, which were chosen from 12 for a low energy, a wide gap and few dangling bonds. First the learned potential PET-MAD-S 1.6 quenched them from the melt at a median rate of about 80 K/ps, with springs to keep hot anions from pairing. r²SCAN, in an earlier build of our DFT code, then aged each by keeping whichever of over 100 local disturbances lowered it, and r²SCAN+rVV10 relaxed it to zero stress. This record uses 4 of them.", "check_against_measurements": "This film and charge haven't been checked. In the method's main check, which it missed, singly charged ions' barriers in SiO₂ and As₂Se₃ were about a quarter too low. Six looser comparisons were from 56% too low to 31% too high, and four disputed or doubtful measurements were missed by factors of 2 to 9.", "known_errors": "Cells' barriers scatter by a median 21% of their mean. A missed chain leaves a barrier too high, and a missed site too low. Searched twice as hard from another seed, 11 barriers under 2.8 eV moved by a mean of 7% (37% at worst). Higher ones are usually too high: 11 moved by a mean of 12% (39% at worst), mostly downwards. The RPA, at r²SCAN's structures, differed from 113 full shells' barriers by a mean of 4%, and VASP's r²SCAN from 14 barriers by 1%. In cells four times as large, 9 barriers at charge +1 moved by a mean of 1.4%, and 3 other saddles weren't found again. Real films have rarer and deeper traps, and other defects, than a few small cells do.", "film_alone": {"atoms_in_a_cell": {"O": 72, "Si": 36}, "density_g_per_cm3": 2.24, "r²SCAN_permittivity_at_Γ_as_a_median_of_three_cells": {"static": 3.82, "optical": 2.14}, "gap_at_Γ_eV": {"r²SCAN": 6.39, "r²SCAN+rVV10": 6.27, "PBEsol": 5.66, "HSE06": 7.5, "DD-PBE0": 10.58}}, "definitions": "A cell's barrier is the highest top on the lowest chain of hops found that takes the guest from its lowest site to a site at least 10 Å away, and counts from the lowest site. The search, in r²SCAN, pulled the guest from the low sites in many directions, ran elastic bands between some of them, converged the saddles that mattered, and relaxed to both sides of each. The other methods were run only at the first site and r²SCAN's one or two highest tops, so they can miss their own highest. It's that atom's own barrier, with no field and no other defect. The charge is the whole cell's, and the barrier has no correction for its images. The film's strain energy is that of its atoms as they stand, with the guest taken away, over the untouched film. Its lasting change compares the last site with the first, each emptied and relaxed. Two of the film's atoms count as bonded up to 0.33 Å over their covalent radii's sum, unless both are Si, Ge, B or P and they share two or more N, O or C neighbours. A bond is listed as broken or made only if their distance also changes by over 0.5 Å, and a metal's contacts with metals, Si or Ge aren't listed.", "this_charge's_mean_energy_over_the_stablest_at_mid-gap_eV": {"r²SCAN": 0.0, "HSE06": 0.03}, "mean_barrier_eV": {"r²SCAN": 1.97, "r²SCAN+rVV10": 1.96, "PBEsol": 1.79, "HSE06": 2.0, "DD-PBE0": 2.12}, "methods_spread_percent_of_r²SCAN's": 17, "methods_agree_on_the_cells'_order": false, "rates": {"about": "log₁₀ of the rate a second of such a move, from each method's mean barrier, with an assumed prefactor of 10¹³ a second, no field, and the film and the charge unchanged. An error of 0.2 eV is 1.5 powers of ten at 400 °C.", "100 °C": {"r²SCAN": -13.6, "r²SCAN+rVV10": -13.5, "PBEsol": -11.2, "HSE06": -14.0, "DD-PBE0": -15.6, "r²SCAN's_slowest_and_fastest_cells": [-20.0, -10.7]}, "400 °C": {"r²SCAN": -1.7, "r²SCAN+rVV10": -1.7, "PBEsol": -0.4, "HSE06": -2.0, "DD-PBE0": -2.9, "r²SCAN's_slowest_and_fastest_cells": [-5.3, -0.1]}}, "by_cell": {"cell 1": {"search": "11 paths that a learned potential proposed, 151 pulls (13 of them drawing together atoms of the film that had lost a bond) and 12 bands met 87 sites and 40 converged saddles, in 8,715 force calls, of which the last 3,801 gained little or nothing.", "barrier_eV": {"r²SCAN": 1.76, "r²SCAN+rVV10": 1.72, "PBEsol": 1.44, "HSE06": 1.79, "DD-PBE0": 1.92, "r²SCAN in VASP 6.6.1": 1.75}, "r²SCAN": {"lowest_site": {"film's_bonds_changed": {"broken": {"Si–O": 1}}, "neighbours_Å": "O 1.80, Si 2.48", "guest's_Bader_charge_e": 0.88, "cell's_moment_μB": 0, "highest_filled_level": {"over_the_film's_valence_edge_eV": 2.49, "share_on_the_guest": 0.41}, "lowest_empty_level": {"over_the_film's_valence_edge_eV": 4.78, "share_on_the_guest": 0.64}, "film's_strain_energy_eV": 5.24, "atoms_within_3.6_Å_of_the_guest_xyz": "O 0.97 1.51 0.04; Si -1.00 -0.08 2.27; O 0.38 -0.81 2.82; Si 0.79 2.86 0.92; O -2.29 -1.07 2.05; O -1.03 2.24 -2.23; O -2.22 -0.13 -2.58; O 2.94 -1.75 0.35; O 1.11 1.12 -3.08; O 2.77 -0.61 -2.01"}, "highest_top": {"distance_from_the_lowest_site_Å": 8.5, "film's_bonds_changed_since_then": {"made": {"Si–O": 1}}, "neighbours_Å": "O 2.35, Si 2.43, O 2.44", "guest's_Bader_charge_e": 0.52, "cell's_moment_μB": 0, "highest_filled_level": {"over_the_film's_valence_edge_eV": 3.23, "share_on_the_guest": 0.46}, "lowest_empty_level": {"over_the_film's_valence_edge_eV": 5.59, "share_on_the_guest": 0.58}, "film's_strain_energy_eV": 3.09, "atoms_within_3.6_Å_of_the_guest_xyz": "O 2.03 -0.22 -1.15; Si 1.74 1.61 -0.54; O 0.79 0.16 2.30; O -0.04 0.11 -2.55; O -1.32 2.31 1.01; Si 1.37 -0.73 -2.53; O -2.37 0.85 -1.75; O 2.63 1.53 0.86; O 0.84 3.05 -0.47; Si 2.38 0.71 2.20; Si -1.31 1.02 -2.96; Si -0.25 3.49 0.59; O 1.94 -2.76 1.24"}, "hops": [{"top_eV": 1.1, "neighbours_at_the_top_Å": "none (the nearest is O at 2.59)", "next_site_eV": 0.58, "neighbours_there_Å": "O 1.83, Si 2.47", "guest_moves_Å": 4.9, "film's_largest_move_Å": 1.6, "lesser_sites_passed": 4}, {"top_eV": 1.63, "neighbours_at_the_top_Å": "O 2.30, O 2.34, Si 2.42", "next_site_eV": 1.1, "neighbours_there_Å": "O 1.84, Si 2.38", "guest_moves_Å": 1.7, "film's_largest_move_Å": 1.0}, {"top_eV": 1.6, "neighbours_at_the_top_Å": "O 2.07, Si 2.91", "next_site_eV": 0.63, "neighbours_there_Å": "O 1.84, Si 2.40", "guest_moves_Å": 2.6, "film's_largest_move_Å": 1.1}, {"top_eV": 1.59, "neighbours_at_the_top_Å": "O 2.43", "next_site_eV": 0.4, "neighbours_there_Å": "O 1.81, Si 2.45", "guest_moves_Å": 3.8, "film's_largest_move_Å": 1.2}, {"top_eV": 1.76, "neighbours_at_the_top_Å": "O 2.35, Si 2.43, O 2.44", "next_site_eV": 0.82, "neighbours_there_Å": "O 1.86, O 2.33, Si 2.52", "guest_moves_Å": 1.7, "film's_largest_move_Å": 1.9, "lesser_sites_passed": 2}, {"top_eV": 1.4, "neighbours_at_the_top_Å": "O 1.76, Si 2.44", "next_site_eV": 0.13, "neighbours_there_Å": "O 1.84, Si 2.51", "guest_moves_Å": 2.9, "film's_largest_move_Å": 0.5}], "film's_bonds_changed_at_the_end": {"broken": {"Si–O": 1}, "made": {"Si–O": 1}}, "lasting_change_in_the_film_eV": 0.0}}, "cell 2": {"search": "13 paths that a learned potential proposed, 298 pulls (24 of them drawing together atoms of the film that had lost a bond) and 17 bands met 97 sites and 49 converged saddles, in 11,225 force calls, of which the last 3,699 gained little or nothing.", "barrier_eV": {"r²SCAN": 2.44, "r²SCAN+rVV10": 2.47, "PBEsol": 2.2, "HSE06": 2.39, "DD-PBE0": 2.55}, "r²SCAN": {"lowest_site": {"film's_bonds_changed": {"broken": {"Si–O": 1}}, "neighbours_Å": "O 1.83, Si 2.51", "guest's_Bader_charge_e": 0.87, "cell's_moment_μB": 0, "highest_filled_level": {"over_the_film's_valence_edge_eV": 2.79, "share_on_the_guest": 0.41}, "lowest_empty_level": {"over_the_film's_valence_edge_eV": 5.32, "share_on_the_guest": 0.55}, "film's_strain_energy_eV": 5.11, "atoms_within_3.6_Å_of_the_guest_xyz": "O -0.80 -0.43 -1.59; Si -1.50 1.99 -0.30; O 2.07 0.24 -1.41; O -1.01 -2.21 1.80; Si -1.00 -1.81 -2.34; O 1.26 0.00 2.94; O -2.91 1.37 -0.84; Si 2.26 1.84 -1.69; O 2.08 2.64 -0.30; O -1.96 2.65 1.15; O -3.14 -1.55 0.42; O -1.03 3.15 -1.39; O 0.37 -2.65 -2.41"}, "highest_top": {"distance_from_the_lowest_site_Å": 6.3, "film's_bonds_changed_since_then": {"broken": {"Si–O": 2}, "made": {"Si–O": 1}}, "neighbours_Å": "O 1.84, O 2.04, Si 2.42, Si 2.51", "guest's_Bader_charge_e": 0.79, "cell's_moment_μB": 0, "highest_filled_level": {"over_the_film's_valence_edge_eV": 1.93, "share_on_the_guest": 0.22}, "lowest_empty_level": {"over_the_film's_valence_edge_eV": 5.31, "share_on_the_guest": 0.5}, "film's_strain_energy_eV": 8.87, "atoms_within_3.6_Å_of_the_guest_xyz": "O 0.73 0.97 -1.38; O 0.74 -1.48 -1.20; Si 1.61 -1.45 1.07; Si -2.01 1.50 -0.20; Si 1.09 -0.34 -2.32; O 2.65 -0.21 1.40; O -2.13 -1.44 -1.58; O 0.71 -2.18 2.23; O -2.59 1.15 -1.67; O -1.61 3.08 -0.10; O -3.16 1.28 0.92"}, "hops": [{"top_eV": 2.2, "neighbours_at_the_top_Å": "O 2.12, O 2.40", "next_site_eV": 0.01, "neighbours_there_Å": "O 1.80, O 2.31, Si 2.51", "guest_moves_Å": 0.7, "film's_largest_move_Å": 2.2, "lesser_sites_passed": 1}, {"top_eV": 1.76, "neighbours_at_the_top_Å": "O 1.78, Si 2.40", "next_site_eV": 0.9, "neighbours_there_Å": "O 1.86, O 2.31, Si 2.39", "guest_moves_Å": 2.1, "film's_largest_move_Å": 0.4}, {"top_eV": 2.24, "neighbours_at_the_top_Å": "O 2.25, O 2.27, Si 2.32, O 2.36", "next_site_eV": 0.68, "neighbours_there_Å": "O 1.80, Si 2.48", "guest_moves_Å": 2.0, "film's_largest_move_Å": 1.5}, {"top_eV": 2.04, "neighbours_at_the_top_Å": "O 2.26", "next_site_eV": 0.6, "neighbours_there_Å": "O 1.78, Si 2.48", "guest_moves_Å": 1.9, "film's_largest_move_Å": 1.5}, {"top_eV": 2.44, "neighbours_at_the_top_Å": "O 1.84, O 2.04, Si 2.42, Si 2.51", "next_site_eV": 0.37, "neighbours_there_Å": "O 1.81, Si 2.42", "guest_moves_Å": 4.6, "film's_largest_move_Å": 1.5, "lesser_sites_passed": 3}, {"top_eV": 2.36, "neighbours_at_the_top_Å": "O 2.07, O 2.17, Si 2.38", "next_site_eV": 1.66, "neighbours_there_Å": "O 2.09, Si 2.45", "guest_moves_Å": 4.2, "film's_largest_move_Å": 0.9, "lesser_sites_passed": 2}], "film's_bonds_changed_at_the_end": {"made": {"Si–O": 1}}, "lasting_change_in_the_film_eV": 0.0}}, "cell 3": {"search": "11 paths that a learned potential proposed, 485 pulls (33 of them drawing together atoms of the film that had lost a bond) and 28 bands met 128 sites and 44 converged saddles, in 16,714 force calls, of which the last 3,811 gained little or nothing.", "barrier_eV": {"r²SCAN": 1.92, "r²SCAN+rVV10": 1.86, "PBEsol": 1.63, "HSE06": 2.04, "DD-PBE0": 2.17}, "r²SCAN": {"lowest_site": {"film's_bonds_changed": {"broken": {"Si–O": 1}}, "neighbours_Å": "O 1.80, Si 2.50", "guest's_Bader_charge_e": 0.91, "cell's_moment_μB": 0, "highest_filled_level": {"over_the_film's_valence_edge_eV": 2.28, "share_on_the_guest": 0.43}, "lowest_empty_level": {"over_the_film's_valence_edge_eV": 4.44, "share_on_the_guest": 0.68}, "film's_strain_energy_eV": 5.28, "atoms_within_3.6_Å_of_the_guest_xyz": "O -0.46 0.90 -1.49; Si -2.36 -0.50 0.67; Si -1.63 1.86 -2.02; O -3.06 -1.12 -0.68; O -2.32 -1.75 1.74; O 3.12 1.05 1.31; O 0.19 -2.82 -2.16; O 2.21 -2.74 -0.60"}, "highest_top": {"distance_from_the_lowest_site_Å": 7.4, "film's_bonds_changed_since_then": {"made": {"Si–O": 1}}, "neighbours_Å": "O 2.22, O 2.37, Si 2.43", "guest's_Bader_charge_e": 0.51, "cell's_moment_μB": 0, "highest_filled_level": {"over_the_film's_valence_edge_eV": 3.13, "share_on_the_guest": 0.45}, "lowest_empty_level": {"over_the_film's_valence_edge_eV": 5.56, "share_on_the_guest": 0.55}, "film's_strain_energy_eV": 2.97, "atoms_within_3.6_Å_of_the_guest_xyz": "O 1.71 -0.19 -1.41; O -1.34 -1.87 -0.57; Si -1.42 -0.50 -1.91; O -0.59 2.48 -0.32; O -1.77 1.13 -2.33; O -0.23 -1.00 -2.98; O -0.53 -2.48 1.92; Si -1.97 2.21 -1.19; Si -1.72 -2.64 0.80; Si 1.36 -0.88 -2.91; Si 3.11 0.64 -1.10; O -2.99 1.69 -0.02; O 2.66 2.15 -0.80; O -0.17 0.82 3.49"}, "hops": [{"top_eV": 1.81, "neighbours_at_the_top_Å": "O 2.23, Si 2.75", "next_site_eV": 1.07, "neighbours_there_Å": "O 1.81, Si 2.43", "guest_moves_Å": 3.6, "film's_largest_move_Å": 1.4, "lesser_sites_passed": 1}, {"top_eV": 1.9, "neighbours_at_the_top_Å": "O 2.15, Si 2.30, O 2.44", "next_site_eV": 0.73, "neighbours_there_Å": "O 1.81, Si 2.39", "guest_moves_Å": 1.7, "film's_largest_move_Å": 1.2}, {"top_eV": 1.26, "neighbours_at_the_top_Å": "O 1.82, Si 2.38", "next_site_eV": 0.7, "neighbours_there_Å": "O 1.82, Si 2.47", "guest_moves_Å": 2.9, "film's_largest_move_Å": 0.8, "lesser_sites_passed": 1}, {"top_eV": 1.92, "neighbours_at_the_top_Å": "O 2.22, O 2.37, Si 2.43", "next_site_eV": 1.55, "neighbours_there_Å": "O 2.08", "guest_moves_Å": 1.6, "film's_largest_move_Å": 1.1, "lesser_sites_passed": 1}, {"top_eV": 1.87, "neighbours_at_the_top_Å": "O 2.11, Si 2.42", "next_site_eV": 1.58, "neighbours_there_Å": "O 2.00", "guest_moves_Å": 2.5, "film's_largest_move_Å": 0.3, "lesser_sites_passed": 1}, {"top_eV": 1.45, "neighbours_at_the_top_Å": "none (the nearest is O at 2.54)", "next_site_eV": 0.15, "neighbours_there_Å": "O 1.80, Si 2.42", "guest_moves_Å": 3.9, "film's_largest_move_Å": 1.4, "lesser_sites_passed": 1}], "film's_bonds_changed_at_the_end": {"broken": {"Si–O": 1}, "made": {"Si–O": 1}}, "lasting_change_in_the_film_eV": 0.0}}, "cell 4": {"search": "13 paths that a learned potential proposed, 221 pulls (21 of them drawing together atoms of the film that had lost a bond) and 18 bands met 98 sites and 51 converged saddles, in 12,006 force calls, of which the last 3,662 gained little or nothing.", "barrier_eV": {"r²SCAN": 1.75, "r²SCAN+rVV10": 1.77, "PBEsol": 1.9, "HSE06": 1.79, "DD-PBE0": 1.84}, "r²SCAN": {"lowest_site": {"film's_bonds_changed": {"broken": {"Si–O": 1}}, "neighbours_Å": "O 1.83, O 2.38, Si 2.50", "guest's_Bader_charge_e": 0.87, "cell's_moment_μB": 0, "highest_filled_level": {"over_the_film's_valence_edge_eV": 2.69, "share_on_the_guest": 0.44}, "lowest_empty_level": {"over_the_film's_valence_edge_eV": 5.5, "share_on_the_guest": 0.56}, "film's_strain_energy_eV": 5.29, "atoms_within_3.6_Å_of_the_guest_xyz": "O -0.79 -1.64 0.16; O 1.53 -0.62 1.72; Si 1.24 -1.01 -1.92; Si -0.98 -2.72 1.31; O 0.38 -2.30 -2.44; O 1.20 0.07 -3.18; O -0.45 -2.04 2.72; Si 0.88 -1.24 3.13; Si 3.10 -0.14 1.64; O 3.58 -0.09 0.11"}, "highest_top": {"distance_from_the_lowest_site_Å": 3.7, "film's_bonds_changed_since_then": {"made": {"Si–O": 1}}, "neighbours_Å": "Si 2.45", "guest's_Bader_charge_e": 0.28, "cell's_moment_μB": 0.0, "guest's_Hirshfeld_moment_μB": 0.04, "highest_filled_level": {"over_the_film's_valence_edge_eV": 2.56, "share_on_the_guest": 0.61}, "lowest_empty_level": {"over_the_film's_valence_edge_eV": 3.99, "share_on_the_guest": 0.79}, "film's_strain_energy_eV": 1.54, "atoms_within_3.6_Å_of_the_guest_xyz": "Si 0.79 2.26 -0.54; O -0.24 2.72 0.78; O 2.29 1.48 -0.88; O -0.20 2.22 -1.87; O 1.60 -1.63 2.12"}, "hops": [{"top_eV": 1.67, "neighbours_at_the_top_Å": "O 2.31, Si 2.40", "next_site_eV": 0.4, "neighbours_there_Å": "O 1.85, Si 2.49", "guest_moves_Å": 2.4, "film's_largest_move_Å": 0.9}, {"top_eV": 1.17, "neighbours_at_the_top_Å": "none (the nearest is O at 2.61)", "next_site_eV": 0.3, "neighbours_there_Å": "O 1.81, Si 2.46", "guest_moves_Å": 3.2, "film's_largest_move_Å": 1.4, "lesser_sites_passed": 2}, {"top_eV": 1.75, "neighbours_at_the_top_Å": "Si 2.45", "next_site_eV": 0.14, "neighbours_there_Å": "O 1.80, Si 2.47", "guest_moves_Å": 2.4, "film's_largest_move_Å": 0.9}, {"top_eV": 1.11, "neighbours_at_the_top_Å": "O 2.22", "next_site_eV": 0.21, "neighbours_there_Å": "O 1.81, Si 2.50", "guest_moves_Å": 1.1, "film's_largest_move_Å": 2.1}, {"top_eV": 1.73, "neighbours_at_the_top_Å": "O 2.38", "next_site_eV": 0.61, "neighbours_there_Å": "O 1.92, O 2.30, Si 2.39", "guest_moves_Å": 3.7, "film's_largest_move_Å": 1.5, "lesser_sites_passed": 3}, {"top_eV": 1.44, "neighbours_at_the_top_Å": "O 2.38", "next_site_eV": 0.56, "neighbours_there_Å": "O 1.80, Si 2.44", "guest_moves_Å": 3.5, "film's_largest_move_Å": 1.3, "lesser_sites_passed": 1}], "film's_bonds_changed_at_the_end": {"broken": {"Si–O": 1}, "made": {"Si–O": 1}}, "lasting_change_in_the_film_eV": 0.0}}}, "doubts": ["Some of these results are doubtful; see the notes after them."], "notes_on_the_results": {"doubts": ["In cell 4 the single points put the barrier far from the search's own, so an electronic state probably differs."]}, "run_times": ["further relaxations at one charge, in r²SCAN at the searches' cutoff, in our DFT code, 4 runs (109 atoms): 1,170 to 1,628 s each on 8 vCPUs (AMD EPYC).", "a stretch of the search for hops, in r²SCAN at the searches' cutoff, in our DFT code, 14 runs (109 atoms): 4 to 7,608 s each on 8 vCPUs (AMD EPYC, Intel Xeon).", "searches for saddles and their ends with a learned potential, and not DFT, 8 runs (109 atoms): 220 to 668 s each on one shared H100.", "saddles from proposed paths, in r²SCAN at the searches' cutoff, in our DFT code, 4 runs (109 atoms): 5,019 to 7,574 s each on 8 vCPUs (AMD EPYC).", "single points in r²SCAN, with the search for lower states, in our DFT code, 12 runs (108 to 109 atoms): 131 to 618 s each on 8 vCPUs (AMD EPYC, AMD EPYC 9755, Intel Xeon).", "single points in r²SCAN, then r²SCAN+rVV10, then PBEsol, with the search for lower states, in our DFT code, 12 runs (109 atoms): 107 to 1,169 s each on 8 vCPUs (AMD EPYC, AMD EPYC 9755, Intel Xeon).", "single points in HSE06, then DD-PBE0, with the search for lower states, in our DFT code, 7 runs (109 atoms): 25 to 32 s each on one H200.", "relaxations of the film with the guest taken out, in r²SCAN at the searches' cutoff, in our DFT code, 4 runs (108 atoms): 148 to 272 s each on 4 vCPUs (AMD EPYC, AMD EPYC 9755).", "a stretch of the search for hops, in r²SCAN at the searches' cutoff, in our DFT code (109 atoms): 4,895 s on 16 vCPUs (Intel Xeon).", "bands that could complete a lower chain, in r²SCAN at the searches' cutoff, in our DFT code (109 atoms): 53 s on one H100.", "a stretch of the search for hops, in r²SCAN at the searches' cutoff, in our DFT code (109 atoms): 490 s on one H100.", "single points in HSE06, then DD-PBE0, with the search for lower states, in our DFT code, 2 runs (109 atoms): 660 to 780 s each on 16 vCPUs (AMD EPYC, Intel Xeon 6975P-C).", "single points in HSE06, then DD-PBE0, with the search for lower states, in our DFT code, 3 runs (109 atoms): 27 to 64 s each on one H100."]}